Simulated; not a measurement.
{"formula": "ScHf2Pd9", "space_group": "P4/mmm", "property": "electric field gradients and quadrupole couplings", "method": {"name": "r²SCAN", "program": "our DFT code", "known_error": "In our tests on 74 crystals, 83 quadrupole couplings of various elements lay typically 10% from the measured ones, and within 25% four times in five, though small ones can be far off."}, "notes": ["The gradients are for atoms at rest. Vzz is the tensor's principal value of largest size. A coupling is the size of eQVzz/h, for the isotope's tabulated quadrupole moment Q (Stone, IAEA, INDC(NDS)-0833, 2021). A site's number counts its element's sites in the structure's order.", "Spin–orbit coupling is left out, which can move the gradients at and beside Hf. In our tests it moved some heavy elements' by next to nothing, and Bi's in Bi₂Se₃ by over half.", "At Pd1, Pd2, Pd3 and Pd4, a coarser mesh of k-points may change the gradient by up to a quarter, or by 0.04 × 10²¹ V/m² where it is small."], "caution": "Some of these results are doubtful; see the notes after them.", "structure": {"cell": {"a": 3.977, "c": 11.935}, "sites": [["Sc", "1a", 0, 0, 0], ["Hf", "2g", 0, 0, 0.3306], ["Pd", "1c", 0.5, 0.5, 0], ["Pd", "2e", 0, 0.5, 0.5], ["Pd", "2h", 0.5, 0.5, 0.3346], ["Pd", "4i", 0, 0.5, 0.1685]], "relaxed_in": "r²SCAN", "starting_structure": "a calculated one from the Alexandria database"}, "values": {"sites": {"Sc": {"Vzz_1e21_V_per_m2": 0.23, "asymmetry": 0.0, "Vzz_axis": "along c", "isotope": "45Sc", "quadrupole_coupling_size_MHz": 1.21, "highest_NQR_line_MHz": 0.26}, "Hf": {"Vzz_1e21_V_per_m2": null}, "Pd1": {"Vzz_1e21_V_per_m2": -9.0, "asymmetry": 0.0, "isotope": "105Pd", "quadrupole_coupling_size_MHz": 144, "highest_NQR_line_MHz": 43.1}, "Pd2": {"Vzz_1e21_V_per_m2": -9.21, "asymmetry": 0.05, "isotope": "105Pd", "quadrupole_coupling_size_MHz": 147, "highest_NQR_line_MHz": 44.1}, "Pd3": {"Vzz_1e21_V_per_m2": -9.76, "asymmetry": 0.0, "isotope": "105Pd", "quadrupole_coupling_size_MHz": 156, "highest_NQR_line_MHz": 46.7}, "Pd4": {"Vzz_1e21_V_per_m2": -9.48, "asymmetry": 0.02, "isotope": "105Pd", "quadrupole_coupling_size_MHz": 151, "highest_NQR_line_MHz": 45.4}}}, "ground_state": {"method": "r²SCAN", "program": "our DFT code", "energy_above_hull_meV_per_atom": 0, "magnetic_order": "none"}, "notes_on_the_results": {"notes": ["In 10²¹ V/m², Vzz comes out as −0.74 (asymmetry 0.00) at Hf. That isn't given as a value, since it changes much with the k-points.", "At Sc, a coarser mesh of k-points changes the gradient by 8%.", "The gradient at Pd1, Pd2, Pd3 and Pd4 is what is left of large parts that cancel. In our repeats of gradients over 0.3 × 10²¹ V/m² that passed our other checks, our DFT code's and VASP's sizes differed by over a quarter at 3 of 36 sites of Pd and 12 of 55 of Pt."]}, "run_times": {"this_property": ["Our DFT code, r²SCAN single point with electric field gradients (12 atoms, 1,014 k-points): 18 s on 16 vCPUs (AMD EPYC).", "Our DFT code, r²SCAN single point with electric field gradients (12 atoms, 486 k-points): 32 s on 4 vCPUs (AMD EPYC).", "Together these used 6.9 vCPU-minutes."]}}